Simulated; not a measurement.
{"formula": "ZrTaGe2Sb2", "space_group": "P4mm", "property": "electric field gradients and quadrupole couplings", "method": {"name": "r²SCAN", "program": "dft", "known_error": "In our tests on 74 crystals, 83 quadrupole couplings of various elements lay typically 10% from the measured ones, and within 25% four times in five, though small ones can be far off."}, "notes": ["The gradients are for atoms at rest. Vzz is the tensor's principal value of largest size. A coupling is the size of eQVzz/h, for the isotope's tabulated quadrupole moment Q (Stone, IAEA, INDC(NDS)-0833, 2021). A site's number counts its element's sites in the structure's order.", "Spin–orbit coupling is left out, which can move the gradients at and beside Ta and Sb. In our tests it moved some heavy elements' by next to nothing, and Bi's in Bi₂Se₃ by over half."], "caution": "Some of these results are doubtful; see the notes after them.", "values": {"sites": {"Zr": {"Vzz_1e21_V_per_m2": -2.67, "asymmetry": 0.0, "isotope": "91Zr", "quadrupole_coupling_size_MHz": 11.4, "highest_NQR_line_MHz": 3.41}, "Ta": {"Vzz_1e21_V_per_m2": -17.5, "asymmetry": 0.0, "isotope": "181Ta", "quadrupole_coupling_size_MHz": 1345, "highest_NQR_line_MHz": 288}, "Ge": {"Vzz_1e21_V_per_m2": -15.3, "asymmetry": 0.03, "isotope": "73Ge", "quadrupole_coupling_size_MHz": 72.4, "highest_NQR_line_MHz": 12.1}, "Sb1": {"Vzz_1e21_V_per_m2": -0.84, "asymmetry": 0.0, "Vzz_axis": "along c (towards a neighbouring Zr)", "isotope": "121Sb", "quadrupole_coupling_size_MHz": 11.0, "highest_NQR_line_MHz": 3.3}, "Sb2": {"Vzz_1e21_V_per_m2": 11.3, "asymmetry": 0.0, "Vzz_axis": "along c (towards a neighbouring Ta)", "isotope": "121Sb", "quadrupole_coupling_size_MHz": 148, "highest_NQR_line_MHz": 44.3}}}, "structure": {"cell": {"a": 3.773, "c": 8.454}, "sites": [["Zr", "1a", 0, 0, 0], ["Ta", "1b", 0.5, 0.5, 0.4945], ["Ge", "2c", 0.5, 0, 0.2556], ["Sb", "1a", 0, 0, 0.6313], ["Sb", "1b", 0.5, 0.5, 0.8529]], "relaxed_in": "r²SCAN", "starting_structure": "a calculated one from the Open Quantum Materials Database"}, "ground_state": {"method": "r²SCAN", "program": "dft", "energy_above_hull_meV_per_atom": 15, "magnetic_order": "none"}, "notes_on_the_results": {"notes": ["By Löwdin's projections, Sb1's p orbital along the axis of Vzz holds 1.14 electrons, and the two across it 1.12 each on average; Sb2's p orbital along the axis of Vzz holds 1.12 electrons, and the two across it 1.18 each on average. These counts move charge from anions to cations, so they compare only between sites with like neighbours, and to about 0.03 electron. In our tests an imbalance of under 0.2 electron followed the gradient poorly.", "At Zr, Ta and Ge, a coarser mesh of k-points may change the gradient by up to a quarter, or by 0.04 × 10²¹ V/m² where it is small."]}, "run_times": {"this_property": ["r²SCAN single point with electric field gradients (6 atoms, 3,150 k-points): 17 s on 16 vCPUs (AMD EPYC).", "r²SCAN single point with electric field gradients (6 atoms, 1,568 k-points): 34 s on 4 vCPUs (AMD EPYC).", "r²SCAN single point (6 atoms, 726 k-points): 26 s on 4 vCPUs (AMD EPYC).", "Together these used 8.5 vCPU-minutes."]}}